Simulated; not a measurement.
{"formula": "Ag6BiF12", "space_group": "P-1", "property": "electric field gradients and quadrupole couplings", "method": {"name": "r²SCAN", "program": "dft", "known_error": "In our tests on 74 crystals, none a known magnet or with a U, 83 quadrupole couplings lay typically 10% from the measured ones, but small ones can be far off, and in four salts with nearly degenerate d orbitals Fe's Mössbauer splittings were mostly 1.6 to 3 times too large."}, "notes": ["The gradients are for atoms at rest. Vzz is the tensor's principal value of largest size. A coupling is the size of eQVzz/h, for the isotope's tabulated quadrupole moment Q (Stone, IAEA, INDC(NDS)-0833, 2021, and for Bi arXiv:2503.19488). A site's number counts its element's sites in the structure's order. The gradients are calculated with harder PAW data than usual, which can change the gradients at elements other than Bi by about a tenth.", "Spin–orbit coupling is left out, which can move the gradients at and beside Bi. In our tests it moved some heavy elements' by next to nothing, and Bi's in Bi₂Se₃ by over half.", "The gradients are those of the magnetic state, whose order, uneven filling of the orbitals or slight distortion can give a site a gradient or an asymmetry that the structure's symmetry forbids. Where it makes a site's atoms differ, the largest is given. An NQR line leaves out the hyperfine field of that order, which would split it.", "The remaining notes are on the crystal's structure and ground state.", "r²SCAN can choose the wrong magnetic order, or give one to a crystal that really has none."], "caution": "Some of these results are doubtful; see the notes after them.", "values": {"sites": {"Ag1": {"Vzz_1e21_V_per_m2": 9.74, "asymmetry": 0.7}, "Ag2": {"Vzz_1e21_V_per_m2": -7.24, "asymmetry": 0.65}, "Ag3": {"Vzz_1e21_V_per_m2": 2.26, "asymmetry": 0.91}, "Ag4": {"Vzz_1e21_V_per_m2": -10.6, "asymmetry": 0.66}, "Ag5": {"Vzz_1e21_V_per_m2": -3.26, "asymmetry": 0.56}, "Ag6": {"Vzz_1e21_V_per_m2": -3.27, "asymmetry": 0.4}, "Bi": {"Vzz_1e21_V_per_m2": 7.91, "asymmetry": 0.96, "Vzz_axis": "at 42° to its shortest bond (to F)", "isotope": "209Bi", "quadrupole_coupling_size_MHz": 80.7, "highest_NQR_line_MHz": 12.4}, "F1": {"Vzz_1e21_V_per_m2": -7.8, "asymmetry": 0.64}, "F2": {"Vzz_1e21_V_per_m2": 9.85, "asymmetry": 0.26}, "F3": {"Vzz_1e21_V_per_m2": 10.5, "asymmetry": 0.21}, "F4": {"Vzz_1e21_V_per_m2": 6.32, "asymmetry": 0.51}, "F5": {"Vzz_1e21_V_per_m2": 11.1, "asymmetry": 0.4}, "F6": {"Vzz_1e21_V_per_m2": 10.3, "asymmetry": 0.42}, "F7": {"Vzz_1e21_V_per_m2": 7.24, "asymmetry": 0.59}, "F8": {"Vzz_1e21_V_per_m2": 7.81, "asymmetry": 0.95}, "F9": {"Vzz_1e21_V_per_m2": 7.44, "asymmetry": 0.08}, "F10": {"Vzz_1e21_V_per_m2": 6.77, "asymmetry": 0.45}, "F11": {"Vzz_1e21_V_per_m2": 7.4, "asymmetry": 0.27}, "F12": {"Vzz_1e21_V_per_m2": 5.15, "asymmetry": 0.11}}}, "structure": {"cell": {"a": 6.767, "b": 8.633, "c": 10.451, "alpha": 92.17, "beta": 90.08, "gamma": 106.97}, "sites": [["Ag", "2i", 0.0819, 0.4703, 0.3295], ["Ag", "2i", 0.0925, 0.9916, 0.838], ["Ag", "2i", 0.1887, 0.4027, 0.9823], ["Ag", "2i", 0.1938, 0.8712, 0.4791], ["Ag", "2i", 0.3554, 0.298, 0.6029], ["Ag", "2i", 0.3765, 0.7844, 0.1097], ["Bi", "2i", 0.4542, 0.2133, 0.2365], ["F", "2i", 0.0744, 0.3488, 0.5089], ["F", "2i", 0.0784, 0.5604, 0.143], ["F", "2i", 0.1107, 0.026, 0.612], ["F", "2i", 0.1237, 0.2449, 0.1677], ["F", "2i", 0.1857, 0.944, 0.1808], ["F", "2i", 0.2279, 0.7083, 0.6886], ["F", "2i", 0.2842, 0.2343, 0.8362], ["F", "2i", 0.3143, 0.7211, 0.3578], ["F", "2i", 0.3676, 0.935, 0.892], ["F", "2i", 0.4171, 0.0985, 0.4324], ["F", "2i", 0.44, 0.4305, 0.3469], ["F", "2i", 0.4648, 0.6327, 0.9321]], "relaxed_in": "r²SCAN", "starting_structure": "a calculated one from the Alexandria database"}, "ground_state": {"method": "r²SCAN", "program": "dft", "energy_above_hull_meV_per_atom": 30, "magnetic_order": "antiferromagnetic", "kind_of_order_is_decided_in_this_method": false}, "notes_on_the_results": {"notes": ["By Löwdin's projections, Bi's p orbital along the axis of Vzz holds 0.42 electrons, and the two across it 0.43 each on average. These counts move charge from anions to cations, so they compare only between sites with like neighbours, and to about 0.03 electron. In our tests an imbalance of under 0.2 electron followed the gradient poorly.", "Where the asymmetry is near 1, Vzz's sign and axis say little.", "The remaining notes are on the crystal's structure and ground state.", "The crystal's relaxation began in space group R-3 with 19 atoms in the primitive cell, and didn't keep that symmetry.", "Against the structure on which the magnetic orders were first compared, the lowest one's relaxation strains the crystal by up to 2.0% and shifts atoms by up to 1.49 Å.", "The ground state's band edges weren't searched for again with spin–orbit coupling, so its gap with that may be too wide.", "Without a U, the gap in r²SCAN of a compound with moments on an open d shell can be several times too narrow."]}, "run_times": {"this_property": ["r²SCAN single point with electric field gradients (76 atoms, 128 k-points, spin-polarised, 800 eV cutoff): 18 min on 32 vCPUs (AMD EPYC).", "r²SCAN single point (76 atoms, 128 k-points, spin-polarised): 20 min on 32 vCPUs (AMD EPYC).", "Together these used 20 vCPU-hours."]}}